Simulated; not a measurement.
{"formula": "PuPt2GeH", "space_group": "Cmcm", "property": "Bader charges", "method": {"name": "r²SCAN, with Bader's analysis of the density", "program": "our DFT code", "known_error": "In our tests on over 100 crystals, our DFT code's and VASP's mean charges of an element differed by 0.01 e in the median, and by about 0.3 e at most, in perchlorates, where our DFT code's match a calculation with all the electrons."}, "notes": ["A Bader charge is not an oxidation state: in a salt it's usually smaller, and in an alloy it also counts how the atoms share the space.", "Our own script averages the atoms' charges, and gives any maximum of the density on a bond between two like atoms of a non-metal or metalloid to those atoms.", "Electrons between the atoms, as in an electride, count as an atom's unless the density has a maximum there.", "The values leave out spin–orbit coupling.", "The remaining notes are on the crystal's structure and ground state.", "A partly filled 5f shell has several states in r²SCAN, and a calculation can end in one that is up to 0.1 eV per atom above the lowest, with another gap and another ranking of the magnetic orders. In our tests, r²SCAN's volumes for metals with moments on plutonium ran from 6% too small to 10% too large.", "The ground state's moments on plutonium are the spins alone, without the orbital moments that spin–orbit coupling brings. The real moments on plutonium, and their order, may be quite different, and in many such metals they vanish.", "DFT can miss strong correlation in the 5f bands of plutonium, so the real states at the Fermi level may be quite different.", "r²SCAN can give a metal moments that are too large, or that the real one lacks, and can choose the wrong order."], "caution": "The crystal's structure or ground state is in some doubt; see the notes after the results.", "values": {"mean_charges_e": {"Pu": 1.56, "Pt": -0.87, "Ge": 0.33, "H": -0.16}, "mean_basin_volumes_Å3": {"Pu": 20.4, "Pt": 20.9, "Ge": 13.6, "H": 4.0}}, "structure": {"cell": {"a": 4.029, "b": 10.996, "c": 7.196}, "sites": [["Pu", "4c", 0, 0.4449, 0.25], ["Pt", "8f", 0, 0.1576, 0.0525], ["Ge", "4c", 0, 0.7276, 0.25], ["H", "4a", 0, 0, 0]], "relaxed_in": "r²SCAN", "starting_structure": "a calculated one from the Alexandria database"}, "ground_state": {"method": "r²SCAN", "program": "our DFT code", "energy_above_hull_meV_per_atom": 36, "magnetic_order": "antiferromagnetic", "kind_of_order_is_decided_in_this_method": false}, "notes_on_the_results": {"notes": ["The remaining notes are on the crystal's structure and ground state.", "The magnetic order is undecided, since the lowest states are too close to rank with confidence.", "A distortion to a lower symmetry shifts atoms by up to 0.02 Å, which is averaged out in the structure that is given."]}, "run_times": {"this_property": ["Our DFT code, r²SCAN single point with Bader charges (20 atoms, 288 k-points, spin-polarised): 7.5 min on 16 vCPUs (Intel Xeon)."]}}